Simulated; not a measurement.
{"formula": "NbNiRh2", "space_group": "P4/mmm", "property": "plasma frequency and Fermi velocity", "method": {"name": "r²SCAN", "program": "The DFT code and BoltzTraP2 26.3.1", "known_error": "In our tests on 28 metals, its plasma frequencies missed the measured ones by 13% in the median and were mostly too high, most of all in the magnets Fe and FeSn, at 1.7 and 2.6 times the measured."}, "notes": ["BoltzTraP2 interpolated the bands from 322 irreducible k-points. The sums over the Fermi surface are at 300 K, without spin–orbit coupling. The plasma frequency is Drude's, unscreened. All electrons are taken to have one mean free path λ, which isn't calculated. Correlations that make electrons heavier are left out.", "These are the figures of the magnetic order that is given, and can change much with that order.", "The remaining notes are on the crystal's structure and ground state.", "r²SCAN can give a metal moments that are too large, or that the real one lacks, and can choose the wrong order."], "values": {"plasma_frequency_eV": 4.43, "rms_fermi_velocity_1e5_m_per_s": 5.14, "resistivity_times_mean_free_path_1e-16_ohm_m2": 14.3, "lowest_plasma_frequency_eV": 4.0, "highest_plasma_frequency_eV": 4.62, "resistivity_times_mean_free_path_along_best_axis_1e-16_ohm_m2": 13.1, "resistivity_times_mean_free_path_along_worst_axis_1e-16_ohm_m2": 17.6, "spin_polarisation_of_current_percent": -25}, "structure": {"cell": {"a": 3.862, "c": 3.688}, "sites": [["Nb", "1a", 0, 0, 0], ["Ni", "1c", 0.5, 0.5, 0], ["Rh", "2e", 0, 0.5, 0.5]], "relaxed_in": "r²SCAN", "starting_structure": "a calculated one from the Alexandria database"}, "ground_state": {"method": "r²SCAN", "program": "dft", "energy_above_hull_meV_per_atom": 2, "magnetic_order": "ferromagnetic"}, "notes_on_the_results": {"notes": ["The plasma frequency is 4.62 eV in the ab plane and 4.00 along c, with a root mean square of 4.43.", "The resistivity times λ is 13.1 × 10⁻¹⁶ Ω m² in the ab plane and 17.6 along c, with a harmonic mean of 14.3.", "The mean plasma frequency is 2.71 eV for the majority spin and 3.50 eV for the minority spin, which add in squares. In these sums the two spins have 0.08 and 0.31 states per eV and atom, with root-mean-square velocities of 6.87 and 4.57 × 10⁵ m/s. With one relaxation time, the current's spin polarisation is 25%, in favour of the minority spin."]}, "run_times": {"this_property": ["r²SCAN single point with band energies, 3 runs (4 atoms, 4,050 k-points, spin-polarised): from 7 s (bands at 320 k-points) to 18 s (bands at 322 k-points) on 16 vCPUs, summing to 33 s.", "BoltzTraP2, band interpolation and Boltzmann transport, 2 runs (4 atoms, 13 bands): 16 s (135 irreducible k-points) and 20 s (322 irreducible k-points) on 4 vCPUs (AMD EPYC).", "Together these used 11 vCPU-minutes."]}}